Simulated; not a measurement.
{"conductor": "Ru (hcp)", "boundary": "(21-31) twin boundary", "disorientation_deg": 32, "guest": "Cu", "series": ["The resistance that guests add to the (21-31) twin boundary of Ru (hcp)", "The resistance that Cu adds to conductors' grain boundaries"], "method": "Landauer transmission at zero bias between two semi-infinite perfect crystals, from plane-wave PAW DFT in our DFT code, in r²SCAN, PBEsol and LAK (the meta-GGA of Lebeda, Aschebrock and Kümmel), all on one structure. The junction's potential comes from a slab of 108 atoms, with about 15 Å or more of each crystal, k-points that span 38 Å or more, a Gaussian smearing of 0.1 eV and no search for lower electronic states. Each crystal's potential comes from a bulk run of its own. The plane waves fade out smoothly around 450 eV in r²SCAN, 360 eV in PBEsol and 570 eV in LAK. The conductance per area, G, is averaged over the electrons' energies at 300 K, with the atoms at rest, and is summed over 514 inequivalent k-points in r²SCAN, which the program refined. With G₁ and G₂ the perfect crystals' ballistic conductances, the specific resistance is 1/G − (1/G₁ + 1/G₂)/2, a formula that takes the arriving electrons' directions to be randomised. 1 fΩ m² is 10⁻¹⁵ Ω m². Those sizes and methods are of the cell with 3.21 guests per nm². The clean boundary has the same cutoffs, in its own repeat.", "structure_found_by": "The clean boundary is flat, ordered and at 0 K. 1,665 trials on interatomic potentials, ranked by the learned potential PET-MAD, proposed its forms. r²SCAN relaxed the best in a periodic bicrystal, whose boundaries are about 12 Å apart, and this is the lowest that ended soundly, or the simplest that ties with it. It was then set between two perfect crystals at r²SCAN's lattice, which were held at the offset of that bicrystal's grains, and r²SCAN relaxed the 18 Å between them again, in a slab with about 7 Å or more of each. At 1.07 guests per nm², a learned potential proposed the guest's sites, r²SCAN relaxed 7 of them, and the lowest sound one was taken. Each denser cell starts from that site in a smaller repeat, with no new search, so it needn't be the lowest form at its coverage, and whether it would form wasn't calculated. Every cell was relaxed as a bicrystal with guests at one of its two boundaries, whose grains could part and slide, and then between perfect crystals as the clean one was. The guests are an ordered array, and not a random one. The dilute guest had no moment over 0.1 μB, so no cell has spin.", "tests": "On 15 ordered grain boundaries in 11 conductors, 25 Å of each crystal in the slab changed the resistance by at most 0.5%. Relaxing a region about 10 Å thicker around each of those boundaries changed its resistance by at most 2%. As a second code, SIESTA with TBtrans repeated 200 of our smaller ordered boundaries in PBEsol, on the same structures and by the same formula. Of those, 95 had a guest, and 183 were drawn at random. It gave no result on 2 more. Our DFT code's whole resistance differed from SIESTA's by a median 1.3%, and by at most 20%. In seven null tests, in which the guest was the host's own atom in a shaken supercell, the resistance came within 1.5% of the clean boundary's, and our margin for a real change is twice that. Without the refined run, what the guests add in the main method moved by a median 0.2% of the clean boundary's resistance, and by at most 3%, in 51 cells of 19 cases. A null test at copper's coherent twin was then 3.6% off, so without that run the margin is 7% at a boundary that reflects under a tenth.", "lab_check": "We found no usable measurement of what a known amount of an impurity adds to a boundary's resistance. On elemental metals' clean boundaries this method missed its lab check, as in earlier studies, since real polycrystals resisted up to several times as much.", "the_dilute_site": {"about": "In r²SCAN, PBEsol and RPBE, on r²SCAN's structures, scaled to each method's lattice, at a fixed length and at 0 K. A negative energy favours the boundary over the guest's lowest site in the bulk. In 20 tests, twice the area moved such an energy by about 0.04 eV on average (3 to 6% of the mean size), and by 0.2 eV at most. The lab check above isn't of these energies.", "sort": "in place of Ru", "distance_from_the_boundary's_plane_A": 1.02}, "by_coverage": [{"guests_per_nm2": 1.07, "guests'_spacing_along_their_rows_and_between_those_A": [8.9, 10.5], "doubts": ["Some of these results are doubtful; see the notes after them."], "results": {"r²SCAN": {"specific_resistance_fOhm_m2": 0.805, "conductance_per_fOhm_m2": 0.6829, "perfect_crystal's_ballistic_conductance_per_fOhm_m2": 1.52, "percent_of_channels_reflected": 55.0, "program's_estimate_of_the_k_sum's_error_in_the_conductance_percent": 0.9}, "PBEsol": {"specific_resistance_fOhm_m2": 0.805, "conductance_per_fOhm_m2": 0.6818, "perfect_crystal's_ballistic_conductance_per_fOhm_m2": 1.51, "percent_of_channels_reflected": 54.9, "program's_estimate_of_the_k_sum's_error_in_the_conductance_percent": 0.9}, "LAK": {"specific_resistance_fOhm_m2": 0.816, "conductance_per_fOhm_m2": 0.6786, "perfect_crystal's_ballistic_conductance_per_fOhm_m2": 1.52, "percent_of_channels_reflected": 55.4, "program's_estimate_of_the_k_sum's_error_in_the_conductance_percent": 0.9}}, "clean_boundary's_specific_resistance_fOhm_m2": {"r²SCAN": 0.767, "PBEsol": 0.767, "LAK": 0.778}, "added_resistance_fOhm_m2": {"r²SCAN": 0.038, "PBEsol": 0.038, "LAK": 0.037}, "added_as_percent_of_the_clean": {"r²SCAN": 5, "PBEsol": 5, "LAK": 5}, "agreement": "All 3 methods with a value have it raise the resistance, by 5%.", "in_r²SCAN": {"guest's_neighbours_within_1.25_times_its_shortest_bonds_A": {"Ru": [2.4, 2.54, 2.55, 2.59, 2.59, 2.61, 2.64, 2.68, 2.69, 2.82]}, "widening_over_the_clean_boundary_A": -0.03, "grains'_slide_from_the_start_A": 0.05, "largest_change_in_a_distance_under_3.5_A_from_the_start_A": 0.04, "guest's_Bader_charge_e": 0.02}, "notes_on_the_results": {"doubts": ["In r²SCAN and PBEsol and LAK this cell or the clean one lacks the second, refined self-consistent run, so their difference is less sure."]}}, {"guests_per_nm2": 3.21, "guests'_spacing_along_their_rows_and_between_those_A": [5.0, 6.2], "doubts": ["Some of these results are doubtful; see the notes after them."], "results": {"r²SCAN": {"specific_resistance_fOhm_m2": 0.834, "conductance_per_fOhm_m2": 0.669, "perfect_crystal's_ballistic_conductance_per_fOhm_m2": 1.51, "percent_of_channels_reflected": 55.8, "program's_estimate_of_the_k_sum's_error_in_the_conductance_percent": 0.7}, "PBEsol": {"specific_resistance_fOhm_m2": 0.831, "conductance_per_fOhm_m2": 0.6689, "perfect_crystal's_ballistic_conductance_per_fOhm_m2": 1.51, "percent_of_channels_reflected": 55.6, "program's_estimate_of_the_k_sum's_error_in_the_conductance_percent": 0.7}, "LAK": {"specific_resistance_fOhm_m2": 0.847, "conductance_per_fOhm_m2": 0.6638, "perfect_crystal's_ballistic_conductance_per_fOhm_m2": 1.52, "percent_of_channels_reflected": 56.2, "program's_estimate_of_the_k_sum's_error_in_the_conductance_percent": 0.7}}, "clean_boundary's_specific_resistance_fOhm_m2": {"r²SCAN": 0.767, "PBEsol": 0.767, "LAK": 0.778}, "added_resistance_fOhm_m2": {"r²SCAN": 0.067, "PBEsol": 0.064, "LAK": 0.069}, "added_as_percent_of_the_clean": {"r²SCAN": 9, "PBEsol": 8, "LAK": 9}, "agreement": "All 3 methods with a value have it raise the resistance, by 8% to 9%.", "in_r²SCAN": {"guest's_neighbours_within_1.25_times_its_shortest_bonds_A": {"Ru": [2.4, 2.52, 2.55, 2.57, 2.59, 2.59, 2.62, 2.62, 2.68, 2.84]}, "widening_over_the_clean_boundary_A": -0.1, "grains'_slide_from_the_start_A": 0.16, "largest_change_in_a_distance_under_3.5_A_from_the_start_A": 0.09, "guest's_Bader_charge_e": 0.03}, "notes_on_the_results": {"doubts": ["In r²SCAN and PBEsol and LAK this cell or the clean one lacks the second, refined self-consistent run, so their difference is less sure."]}}], "the_boundary": {"about": "In r²SCAN, for the clean boundary in the periodic bicrystal. A bond joins atoms within 3.24 Å. An atom is disturbed if its neighbours lie, as a root mean square, over a tenth of the shortest bond from their places in either grain.", "lattice_constants_A": [2.704, 2.704, 4.262], "energy_J_m2": 1.965, "excess_volume_A3_per_A2": 0.3, "repeat's_area_A2": 31.1, "the_boundary's_plane_is": "no mirror or glide plane", "disturbed_atoms_per_nm2": 35.3, "net_bonds_missing_per_nm2": 22.5, "shortest_distances_A": {"bicrystal": {"Ru–Ru": 2.33}, "bulk": {"Ru–Ru": 2.64}}}, "structure_at_3.21_guests_per_nm2": {"guest's_place_among_the_atoms_between_counted_from_0": 21, "repeat_in_the_plane_A": [[5.0477, 0.0, 0.0], [-1.4262, 6.1701, 0.0]], "lower_crystal": {"fills_the_heights_below_A": 3.774, "vectors_A": [[5.0477, 0.0, 0.0], [-1.4262, 6.1701, 0.0], [1.4486, 2.1125, 0.8666]], "atoms_A": [["Ru", -0.531, 2.92, 6.013], ["Ru", -3.055, 2.624, 6.735]]}, "atoms_between_A": [["Ru", 1.267, 2.461, 4.135], ["Ru", 0.196, 4.867, 4.287], ["Ru", 2.719, 4.572, 5.008], ["Ru", 3.072, 0.804, 5.149], ["Ru", 0.546, 0.514, 5.866], ["Ru", -0.533, 2.921, 6.007], ["Ru", 1.99, 2.616, 6.725], ["Ru", 0.915, 5.038, 6.875], ["Ru", 3.441, 4.741, 7.621], ["Ru", 3.813, 0.976, 7.751], ["Ru", 1.279, 0.684, 8.485], ["Ru", 0.195, 3.101, 8.615], ["Ru", 2.745, 2.796, 9.278], ["Ru", 1.612, 5.173, 9.526], ["Ru", -0.917, 4.893, 10.248], ["Ru", 4.515, 1.084, 10.372], ["Ru", 2.012, 0.891, 11.036], ["Ru", 0.951, 3.23, 11.085], ["Ru", 3.435, 2.921, 11.826], ["Ru", 2.165, 5.395, 12.142], ["Ru", -0.542, 5.939, 12.921], ["Cu", 0.386, 3.564, 13.397], ["Ru", 4.044, 1.328, 13.909], ["Ru", 2.927, 3.753, 14.016], ["Ru", 1.489, 1.657, 14.725], ["Ru", 1.174, 5.478, 14.887], ["Ru", 3.694, 5.694, 15.59], ["Ru", -0.298, 3.316, 15.813], ["Ru", 2.234, 3.607, 16.507], ["Ru", 3.33, 1.193, 16.562], ["Ru", 0.794, 1.495, 17.318], ["Ru", 0.442, 5.259, 17.474], ["Ru", 2.965, 5.559, 18.199], ["Ru", 4.043, 3.145, 18.355], ["Ru", 1.52, 3.442, 19.079], ["Ru", 2.596, 1.035, 19.211], ["Ru", 0.069, 1.331, 19.936], ["Ru", -0.283, 5.092, 20.081], ["Ru", 2.242, 5.389, 20.799], ["Ru", 3.314, 2.979, 20.953]], "upper_crystal": {"fills_the_heights_above_A": 21.309, "vectors_A": [[-5.0477, 0.0, 0.0], [1.4262, -6.1701, 0.0], [-1.4486, -2.1125, 0.8666]], "atoms_A": [["Ru", 4.04, 3.144, 18.348], ["Ru", 6.564, 3.441, 19.07]]}}, "run_times": ["r²SCAN relaxation between two leads, in our DFT code (72 atoms): 11 s on one H200.", "r²SCAN relaxation of a bicrystal and its third vector, in our DFT code (168 atoms): 21 s on one H100.", "r²SCAN relaxation of a bicrystal and its third vector, in our DFT code (168 atoms): 310 s on 32 vCPUs (AMD EPYC 9755).", "r²SCAN relaxation between two leads, in our DFT code, 2 runs (72 to 216 atoms): 15 to 36 s each on one H100.", "r²SCAN transmission in our DFT code, 2 runs (108 to 324 atoms): 90 to 509 s each on one H100.", "PBEsol transmission in our DFT code, 3 runs (108 to 324 atoms): 87 to 522 s each on one H100.", "LAK transmission in our DFT code, 2 runs (108 to 324 atoms): 125 to 812 s each on one H100.", "r²SCAN transmission in our DFT code (108 atoms): 1,850 s on 32 vCPUs (AMD EPYC 9755).", "LAK transmission in our DFT code (108 atoms): 2,725 s on 32 vCPUs (AMD EPYC 9755).", "r²SCAN relaxation of a bicrystal and its third vector, in our DFT code, 2 runs (56 atoms): 125 to 204 s each on 16 vCPUs (AMD EPYC, Intel Xeon 6975P-C)."]}